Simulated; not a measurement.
{"formula": "YInTeO6", "space_group": "P312", "property": "band gap", "method": {"name": "HSE06, without phonons or spin–orbit coupling, but for the values that name the coupling", "program": "dft", "known_error": "In our tests on crystals other than halides to which it gave 4 to 6 eV, HSE06 missed 14 measured band gaps by 0.4 eV on average, nearly always too narrow, and 28 edges of absorption by as much, either way."}, "notes": ["HSE06's band edges were sought on its k-mesh, at points where the ground state's bands lie at or near their edges, and where its own levels pointed to a narrower gap. So a place that symmetry doesn't fix is usually taken from those bands, and is only rough.", "The change that spin–orbit coupling makes to the gap is from HSE06 made self-consistent with it.", "Coordinates of k are in the reciprocal axes of the conventional cell."], "values": {"band_gap_eV": 4.63, "gap_type": "indirect", "valence_top_at": "near k = (0.66, −0.32, 0.14)", "conduction_bottom_at": "Γ", "least_direct_gap_eV": 4.83, "least_direct_gap_at": "Γ", "band_gap_with_spin_orbit_eV": 4.63, "least_direct_gap_with_spin_orbit_eV": 4.83}, "structure": {"cell": {"a": 5.337, "c": 4.815}, "sites": [["Y", "1a", 0, 0, 0], ["In", "1d", "1/3", "2/3", 0.5], ["Te", "1f", "2/3", "1/3", 0.5], ["O", "6l", 0.3691, 0.0316, 0.7257]], "relaxed_in": "r²SCAN", "starting_structure": "a calculated one from the Alexandria database"}, "ground_state": {"method": "r²SCAN", "program": "dft", "energy_above_hull_meV_per_atom": 41, "band_gap_eV": 3.5, "band_gap_with_spin_orbit_eV": 3.5, "magnetic_order": "none"}, "run_times": {"this_property": ["HSE06 single point with band energies, 2 runs (9 atoms): 10 s (36 k-points, bands at 1 k-point) and 13 s (4×4×4 k-mesh, bands at 3 k-points) on 16 vCPUs (AMD EPYC).", "HSE06+SOC single point with band energies (9 atoms, 36 k-points, bands at 1 k-point): 49 s on 16 vCPUs (AMD EPYC).", "Together these used 19 vCPU-minutes."]}}